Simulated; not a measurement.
{"film": "amorphous Ta₂O₅", "guest": "K", "charge": "+1", "method": "Plane-wave PAW DFT in our DFT code, at Γ, in fixed periodic cells with one added atom of the guest. Many starts were proposed by a learned potential, and r²SCAN found every structure here, with a cutoff of 330 eV, coarse grids and a held total spin. Energies are single points at those structures, with a free spin and the program's search for lower electronic states, in r²SCAN, r²SCAN+rVV10 and PBEsol at 570 eV, and in HSE06 and DD-PBE0 at 510 eV. (The cutoffs are smooth, and the program's warnings quote their upper ends, 10% higher.) Another method may prefer another site, spin or path than r²SCAN's. DD-PBE0 is PBE0 with 1/ε∞ of exact exchange, here 0.23. A full shell with a wide gap was tested for a magnetic state only in r²SCAN. There is no spin–orbit coupling, and no thermal or zero-point term. A cell's highest filled and lowest empty Kohn–Sham levels are given where they lie at the guest, shifted for its images, which can put them outside the gap.", "cells": "The film is modelled by 6 periodic cells, with no surface, which were chosen from 8 for a low energy and a wide gap. First the learned potential PET-MAD-S 1.6 quenched them from the melt at a median rate of about 70 K/ps, with springs to keep hot anions from pairing. r²SCAN, in an earlier build of our DFT code, then aged each by keeping whichever of over 100 local disturbances lowered it, and r²SCAN+rVV10 relaxed it to zero stress. This record uses 3 of them.", "check_against_measurements": "This film and charge haven't been checked. In the method's main check, which it missed, singly charged ions' barriers in SiO₂ and As₂Se₃ were about a quarter too low. Six looser comparisons were from 56% too low to 31% too high, and four disputed or doubtful measurements were missed by factors of 2 to 9.", "known_errors": "Cells' barriers scatter by a median 21% of their mean. A missed chain leaves a barrier too high, and a missed site too low. Searched twice as hard from another seed, 11 barriers under 2.8 eV moved by a mean of 7% (37% at worst). Higher ones are usually too high: 11 moved by a mean of 12% (39% at worst), mostly downwards. The RPA, at r²SCAN's structures, differed from 113 full shells' barriers by a mean of 4%, and VASP's r²SCAN from 14 barriers by 1%. In cells four times as large, 9 barriers at charge +1 moved by a mean of 1.4%, and 3 other saddles weren't found again. Real films have rarer and deeper traps, and other defects, than a few small cells do.", "film_alone": {"atoms_in_a_cell": {"O": 75, "Ta": 30}, "density_g_per_cm3": 7.82, "r²SCAN_permittivity_at_Γ_as_a_median_of_three_cells": {"static": 22.33, "optical": 4.35}, "gap_at_Γ_eV": {"r²SCAN": 3.74, "r²SCAN+rVV10": 3.73, "PBEsol": 3.27, "HSE06": 4.81, "DD-PBE0": 5.39}}, "definitions": "A cell's barrier is the highest top on the lowest chain of hops found that takes the guest from its lowest site to a site at least 10 Å away, and counts from the lowest site. The search, in r²SCAN, pulled the guest from the low sites in many directions, ran elastic bands between some of them, converged the saddles that mattered, and relaxed to both sides of each. The other methods were run only at the first site and r²SCAN's one or two highest tops, so they can miss their own highest. It's that atom's own barrier, with no field and no other defect. The charge is the whole cell's, and the barrier has no correction for its images. The film's strain energy is that of its atoms as they stand, with the guest taken away, over the untouched film. Its lasting change compares the last site with the first, each emptied and relaxed. Two of the film's atoms count as bonded up to 0.33 Å over their covalent radii's sum, unless both are Si, Ge, B or P and they share two or more N, O or C neighbours. A bond is listed as broken or made only if their distance also changes by over 0.5 Å, and a metal's contacts with metals, Si or Ge aren't listed.", "this_charge's_mean_energy_over_the_stablest_at_mid-gap_eV": {"r²SCAN": 0.0, "HSE06": 0.0}, "mean_barrier_eV": {"r²SCAN": 2.76, "r²SCAN+rVV10": 2.75, "PBEsol": 2.43, "HSE06": 2.79, "DD-PBE0": 2.79}, "methods_spread_percent_of_r²SCAN's": 13, "methods_agree_on_the_cells'_order": true, "rates": {"about": "log₁₀ of the rate a second of such a move, from each method's mean barrier, with an assumed prefactor of 10¹³ a second, no field, and the film and the charge unchanged. An error of 0.2 eV is 1.5 powers of ten at 400 °C.", "100 °C": {"r²SCAN": -24.3, "r²SCAN+rVV10": -24.1, "PBEsol": -19.8, "HSE06": -24.7, "DD-PBE0": -24.7, "r²SCAN's_slowest_and_fastest_cells": [-33.9, -15.4]}, "400 °C": {"r²SCAN": -7.7, "r²SCAN+rVV10": -7.6, "PBEsol": -5.2, "HSE06": -7.9, "DD-PBE0": -7.9, "r²SCAN's_slowest_and_fastest_cells": [-13.0, -2.7]}}, "by_cell": {"cell 1": {"search": "145 pulls and 9 bands met 26 sites and 5 converged saddles, in 3,495 force calls, until nothing was left to try.", "barrier_eV": {"r²SCAN": 2.71, "r²SCAN+rVV10": 2.71, "PBEsol": 2.49, "HSE06": 2.74, "DD-PBE0": 2.73, "RPA on r²SCAN's orbitals, at Γ only, with a screening cutoff of 400 eV": 2.74}, "r²SCAN": {"lowest_site": {"film's_bonds_changed": "none", "neighbours_Å": "O 2.58, O 2.69, O 2.71, O 2.79, O 2.96, O 3.01, O 3.14, O 3.19, O 3.23", "guest's_Bader_charge_e": 0.88, "cell's_moment_μB": 0, "film's_strain_energy_eV": 0.31, "atoms_within_3.6_Å_of_the_guest_xyz": "O 0.83 2.44 0.16; O 2.55 -0.82 -0.19; O -1.45 -2.01 -1.10; O 0.02 1.04 2.59; O 1.18 -1.74 -2.09; O -2.41 0.43 -1.76; O 1.37 -1.43 2.43; O -1.72 2.46 1.10; O -0.85 2.49 -1.86; O 2.03 0.92 -2.49; O 2.52 0.97 2.06; O -0.62 -2.78 1.88; Ta -3.23 -1.02 -0.92; Ta 3.07 -0.98 1.51"}, "highest_top": {"distance_from_the_lowest_site_Å": 3.0, "film's_bonds_changed_since_then": {"broken": {"Ta–O": 1}, "made": {"Ta–O": 1}}, "neighbours_Å": "O 2.38, O 2.40, O 2.55, O 2.75, O 2.85, O 2.88, O 3.02, O 3.23", "guest's_Bader_charge_e": 0.83, "cell's_moment_μB": 0, "film's_strain_energy_eV": 1.51, "atoms_within_3.6_Å_of_the_guest_xyz": "O -0.84 0.41 2.18; O 1.12 -1.21 -1.75; O -2.50 0.49 -0.12; O -0.45 1.45 -2.29; O 2.30 0.08 1.68; O -1.55 -0.98 -2.23; Ta 0.20 -0.16 -2.97; Ta 0.83 0.73 2.80; O -1.20 2.76 0.31; O 0.98 -2.82 1.23; O 0.86 2.42 1.96; Ta -2.64 1.45 1.55; Ta 1.42 -3.04 -0.88"}, "hops": [{"top_eV": 2.71, "neighbours_at_the_top_Å": "O 2.38, O 2.40, O 2.55, O 2.75, O 2.85, O 2.88, O 3.02, O 3.23", "next_site_eV": 0.57, "neighbours_there_Å": "O 2.50, O 2.51, O 2.56, O 2.68, O 2.85, O 2.86, O 2.99, O 3.24", "guest_moves_Å": 5.3, "film's_largest_move_Å": 0.2}, {"top_eV": 2.19, "neighbours_at_the_top_Å": "O 2.35, O 2.43, O 2.54, O 2.73, O 2.75, O 3.08, O 3.12, O 3.20", "next_site_eV": 0.85, "neighbours_there_Å": "O 2.45, O 2.48, O 2.70, O 2.70, O 2.74, O 2.88, O 2.92, O 3.01, O 3.10, O 3.22, O 3.24", "guest_moves_Å": 5.8, "film's_largest_move_Å": 0.3, "lesser_sites_passed": 1}], "film's_bonds_changed_at_the_end": "none", "lasting_change_in_the_film_eV": 0.0}}, "cell 2": {"search": "3 paths that a learned potential proposed, 274 pulls and 19 bands met 39 sites and 16 converged saddles, in 7,641 force calls, of which the last 4,655 gained little or nothing.", "barrier_eV": {"r²SCAN": 3.48, "r²SCAN+rVV10": 3.46, "PBEsol": 3.04, "HSE06": 3.48, "DD-PBE0": 3.47}, "r²SCAN": {"lowest_site": {"film's_bonds_changed": "none", "neighbours_Å": "O 2.52, O 2.55, O 2.63, O 2.68, O 2.72, O 2.84, O 2.93, O 3.15, O 3.18", "guest's_Bader_charge_e": 0.87, "cell's_moment_μB": 0, "film's_strain_energy_eV": 0.28, "atoms_within_3.6_Å_of_the_guest_xyz": "O -0.08 -2.34 0.91; O -2.17 1.09 -0.80; O 0.03 2.57 -0.58; O 2.41 1.13 0.33; O 0.95 -1.01 -2.34; O -2.34 -0.89 1.33; O 0.87 0.46 2.76; O 2.89 -1.08 -0.64; O -1.64 1.74 2.10; Ta 1.81 2.93 -0.01; Ta -2.10 -2.74 0.88; O 1.07 2.84 1.93"}, "highest_top": {"distance_from_the_lowest_site_Å": 8.1, "film's_bonds_changed_since_then": {"made": {"Ta–O": 1}}, "neighbours_Å": "O 2.34, O 2.35, O 2.38, O 2.40, O 2.69, O 2.89, O 3.02", "guest's_Bader_charge_e": 0.81, "cell's_moment_μB": 0, "film's_strain_energy_eV": 1.91, "atoms_within_3.6_Å_of_the_guest_xyz": "O -1.02 1.84 1.03; O 0.47 -1.29 -1.91; O 0.71 -2.04 1.00; O 0.78 1.99 -1.08; O -0.71 -0.20 2.59; O -2.43 -1.18 1.02; Ta -2.45 0.66 1.60; O -1.75 0.63 -2.37; Ta 1.59 -2.50 -0.79; Ta -0.06 3.15 0.14; O -3.04 1.11 -0.24; Ta 1.01 -1.47 2.78; O 2.02 0.16 2.74; O 3.15 -1.31 -0.17; Ta -0.85 -0.89 -3.22"}, "hops": [{"top_eV": 2.58, "neighbours_at_the_top_Å": "O 2.37, O 2.46, O 2.54, O 2.57, Ta 2.75, O 2.84, O 2.96, O 3.15", "next_site_eV": 1.97, "neighbours_there_Å": "O 2.45, O 2.48, O 2.53, O 2.62, O 2.69, O 2.71, O 2.72, Ta 2.99, O 3.09, O 3.16", "guest_moves_Å": 4.0, "film's_largest_move_Å": 0.4}, {"top_eV": 3.48, "neighbours_at_the_top_Å": "O 2.34, O 2.35, O 2.38, O 2.40, O 2.69, O 2.89, O 3.02", "next_site_eV": 1.55, "neighbours_there_Å": "O 2.49, O 2.51, O 2.56, O 2.62, O 2.66, O 2.71, O 2.84, O 2.89, O 3.01", "guest_moves_Å": 5.3, "film's_largest_move_Å": 0.7, "lesser_sites_passed": 2}, {"top_eV": 3.38, "neighbours_at_the_top_Å": "O 2.45, O 2.50, O 2.55, O 2.72, O 2.74, O 2.75, O 2.80, O 2.90, O 3.06", "next_site_eV": 2.54, "neighbours_there_Å": "O 2.40, O 2.53, O 2.55, O 2.72, O 2.72, O 2.73, O 2.94, O 2.97, O 3.01", "guest_moves_Å": 0.1, "film's_largest_move_Å": 2.7}, {"top_eV": 2.81, "neighbours_at_the_top_Å": "O 2.33, O 2.46, O 2.48, O 2.65, O 2.76, O 3.20", "next_site_eV": 2.01, "neighbours_there_Å": "O 2.47, O 2.57, O 2.64, O 2.69, O 2.74, O 2.88, O 2.90, O 2.92, O 3.14, O 3.28", "guest_moves_Å": 2.8, "film's_largest_move_Å": 0.3}], "film's_bonds_changed_at_the_end": {"broken": {"Ta–O": 3}, "made": {"Ta–O": 7}}, "lasting_change_in_the_film_eV": 1.32}}, "cell 3": {"search": "189 pulls and 15 bands met 40 sites and 19 converged saddles, in 6,761 force calls, of which the last 3,903 gained little or nothing.", "barrier_eV": {"r²SCAN": 2.1, "r²SCAN+rVV10": 2.06, "PBEsol": 1.75, "HSE06": 2.17, "DD-PBE0": 2.15}, "r²SCAN": {"lowest_site": {"film's_bonds_changed": "none", "neighbours_Å": "O 2.53, O 2.68, O 2.86, O 2.87, O 2.90, O 2.97, O 3.02, O 3.27, O 3.28", "guest's_Bader_charge_e": 0.87, "cell's_moment_μB": 0, "film's_strain_energy_eV": 0.38, "atoms_within_3.6_Å_of_the_guest_xyz": "O 0.34 0.92 2.33; O -0.72 -1.73 -1.92; O -1.47 1.69 -1.78; O 2.15 -1.65 -0.93; O -0.80 -2.75 0.48; O -1.71 2.29 0.81; O 1.20 1.87 -2.05; O 0.63 -2.10 2.43; O -3.10 -1.02 -0.34; O 2.71 -0.28 1.87; Ta -0.23 1.30 -3.18; Ta -0.70 2.47 2.33; Ta -2.19 -2.56 -0.93; Ta 1.00 -2.41 -2.38; Ta 1.30 -0.64 3.27"}, "highest_top": {"distance_from_the_lowest_site_Å": 10.4, "film's_bonds_changed_since_then": {"broken": {"Ta–O": 1}, "made": {"Ta–O": 3}}, "neighbours_Å": "O 2.46, O 2.48, O 2.62, O 2.63, O 2.83, O 2.90, O 3.10", "guest's_Bader_charge_e": 0.85, "cell's_moment_μB": 0, "film's_strain_energy_eV": 1.95, "atoms_within_3.6_Å_of_the_guest_xyz": "O -2.23 -0.65 0.82; O 1.63 1.70 -0.76; O -0.87 -1.69 -1.79; O 2.15 -0.38 1.46; O -0.85 0.22 2.69; O 0.16 -2.25 1.82; O -2.54 0.49 -1.72; Ta 2.69 1.41 0.79; Ta -1.24 -0.21 -2.92; Ta -1.55 -1.73 2.20; O 1.39 2.03 2.41; O 0.62 -0.13 -3.40"}, "hops": [{"top_eV": 1.51, "neighbours_at_the_top_Å": "O 2.40, O 2.52, O 2.68, O 2.70, O 2.78, O 2.87, O 2.94, Ta 3.00, O 3.03, O 3.06, O 3.25, O 3.26", "next_site_eV": 0.61, "neighbours_there_Å": "O 2.69, O 2.70, O 2.83, O 2.92, O 2.93, O 3.06, O 3.09", "guest_moves_Å": 0.6, "film's_largest_move_Å": 2.0, "lesser_sites_passed": 3}, {"top_eV": 1.87, "neighbours_at_the_top_Å": "O 2.35, O 2.41, O 2.56, O 2.59, O 2.67, O 3.06, O 3.08, O 3.23", "next_site_eV": 1.0, "neighbours_there_Å": "O 2.53, O 2.54, O 2.54, O 2.64, O 2.68, O 2.76, O 2.83, O 2.90, O 3.25", "guest_moves_Å": 4.6, "film's_largest_move_Å": 0.2, "lesser_sites_passed": 1}, {"top_eV": 2.08, "neighbours_at_the_top_Å": "O 2.33, O 2.45, O 2.51, O 2.56, O 2.57, O 2.99, O 3.08", "next_site_eV": 0.81, "neighbours_there_Å": "O 2.57, O 2.67, O 2.68, O 2.75, O 2.80, O 2.89, O 2.90, O 2.90, O 2.96, O 3.03, O 3.20", "guest_moves_Å": 4.6, "film's_largest_move_Å": 1.0, "lesser_sites_passed": 2}, {"top_eV": 1.77, "neighbours_at_the_top_Å": "O 2.42, O 2.44, O 2.51, O 2.62, O 2.72, O 2.79, O 3.07, O 3.25", "next_site_eV": 0.45, "neighbours_there_Å": "O 2.47, O 2.59, O 2.60, O 2.64, O 2.72, O 2.74, O 2.83, O 3.15", "guest_moves_Å": 4.4, "film's_largest_move_Å": 1.8}, {"top_eV": 1.65, "neighbours_at_the_top_Å": "O 2.33, O 2.40, O 2.60, O 2.73, O 2.87, O 2.89, O 2.93, O 3.16", "next_site_eV": 0.39, "neighbours_there_Å": "O 2.56, O 2.61, O 2.70, O 2.71, O 2.76, O 2.77, O 2.81, O 2.86, O 2.90, O 2.99, Ta 3.10", "guest_moves_Å": 5.5, "film's_largest_move_Å": 0.2, "lesser_sites_passed": 1}, {"top_eV": 2.1, "neighbours_at_the_top_Å": "O 2.46, O 2.48, O 2.62, O 2.63, O 2.83, O 2.90, O 3.10", "next_site_eV": 1.05, "neighbours_there_Å": "O 2.60, O 2.70, O 2.71, O 2.90, O 2.91, O 2.98, O 2.99, O 3.13, O 3.18", "guest_moves_Å": 5.3, "film's_largest_move_Å": 1.2, "lesser_sites_passed": 1}], "film's_bonds_changed_at_the_end": {"broken": {"Ta–O": 1}, "made": {"Ta–O": 3}}, "lasting_change_in_the_film_eV": 1.32}}}, "doubts": ["Some of these results are doubtful; see the notes after them."], "notes_on_the_results": {"doubts": ["In cell 2 the guest leaves the film damaged, so a lower way probably exists, which may be a collective one.", "In cell 3 the guest leaves the film damaged, so a lower way probably exists, which may be a collective one."]}, "run_times": ["further relaxations at one charge, in r²SCAN at the searches' cutoff, in our DFT code, 3 runs (106 atoms): 1,100 to 1,294 s each on 8 vCPUs (AMD EPYC).", "a stretch of the search for hops, in r²SCAN at the searches' cutoff, in our DFT code, 9 runs (106 atoms): 4 to 7,378 s each on 8 vCPUs (AMD EPYC, Intel Xeon).", "single points in r²SCAN, with the search for lower states, in our DFT code, 10 runs (105 to 106 atoms): 106 to 981 s each on 8 vCPUs (AMD EPYC).", "single points in r²SCAN, then r²SCAN+rVV10, then PBEsol, with the search for lower states, in our DFT code, 8 runs (106 atoms): 183 to 251 s each on 8 vCPUs (AMD EPYC, Intel Xeon).", "single points in HSE06, then DD-PBE0, with the search for lower states, in our DFT code, 8 runs (106 atoms): 15 to 21 s each on one H200.", "relaxations of the film with the guest taken out, in r²SCAN at the searches' cutoff, in our DFT code, 3 runs (105 atoms): 173 to 508 s each on 4 vCPUs (AMD EPYC).", "single point with r²SCAN, then the RPA, in our DFT code, 2 runs (106 atoms): 45 to 47 s each on one H200.", "searches for saddles and their ends with a learned potential, and not DFT, 2 runs (106 atoms): 540 to 560 s each on one shared H100.", "saddles from proposed paths, in r²SCAN at the searches' cutoff, in our DFT code (106 atoms): 437 s on 8 vCPUs (AMD EPYC)."]}